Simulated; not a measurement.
{"formula": "C18H20", "space_group": "P2_1/c", "property": "Bader charges", "method": {"name": "r²SCAN+rVV10, with Bader's analysis of the density", "program": "our DFT code", "known_error": "In our tests on over 100 crystals, our DFT code's and VASP's mean charges of an element differed by 0.01 e in the median, and by about 0.3 e at most, in perchlorates, where our DFT code's match a calculation with all the electrons."}, "notes": ["Sites are numbered by element in the order of the structure's list, and are given only where an element's atoms differ by 0.05 e or more.", "A Bader charge is not an oxidation state: in a salt it's usually smaller, and in an alloy it also counts how the atoms share the space.", "Our own script averages the atoms' charges, and gives any maximum of the density on a bond between two like atoms of a non-metal or metalloid to those atoms.", "The remaining notes are on the crystal's structure and ground state.", "In a crystal of molecules, the gap in r²SCAN+rVV10 was typically 35 to 45% narrower than by G₀W₀ in our tests."], "values": {"mean_charges_e": {"C": -0.02, "H": 0.02}, "charges_of_unlike_sites_e": {"C1": 0.02, "C2": 0.05, "C3": -0.05, "C4": -0.02, "C5": -0.05, "C6": 0.01, "C7": -0.05, "C8": -0.06, "C9": -0.05, "H1": 0.01, "H2": 0.01, "H3": -0.01, "H4": 0.05, "H5": -0.01, "H6": 0.06, "H7": 0.04, "H8": -0.01, "H9": 0.04, "H10": 0.04}, "mean_basin_volumes_Å3": {"C": 9.9, "H": 6.7}}, "structure": {"cell": {"a": 5.35, "b": 17.623, "c": 7.34, "beta": 115.55}, "sites": [["C", "4e", 0.0457, 0.021, 0.3226], ["C", "4e", 0.0337, 0.5627, 0.8761], ["C", "4e", 0.0342, 0.7093, 0.4953], ["C", "4e", 0.062, 0.1127, 0.808], ["C", "4e", 0.1214, 0.6624, 0.6639], ["C", "4e", 0.147, 0.0712, 0.5098], ["C", "4e", 0.2396, 0.2074, 0.1495], ["C", "4e", 0.3361, 0.1109, 0.9553], ["C", "4e", 0.4246, 0.1579, 0.1238], ["H", "4e", 0.1525, 0.1307, 0.4686], ["H", "4e", 0.1793, 0.0277, 0.245], ["H", "4e", 0.1621, 0.5389, 0.2849], ["H", "4e", 0.18, 0.7475, 0.4765], ["H", "4e", 0.2455, 0.5801, 0.9787], ["H", "4e", 0.3069, 0.2444, 0.2803], ["H", "4e", 0.3355, 0.6649, 0.7766], ["H", "4e", 0.3607, 0.0552, 0.6108], ["H", "4e", 0.3601, 0.6566, 0.2662], ["H", "4e", 0.4838, 0.0732, 0.9366]], "relaxed_in": "r²SCAN+rVV10", "starting_structure": "a measured one from the Crystallography Open Database"}, "ground_state": {"method": "r²SCAN+rVV10", "program": "our DFT code", "energy_above_hull_meV_per_atom": 102, "magnetic_order": "none"}, "notes_on_the_results": {"notes": ["The remaining notes are on the crystal's structure and ground state.", "Its volume ends 8% smaller than in the measured structure from which it began. The calculation leaves out thermal and zero-point expansion."]}, "run_times": {"this_property": ["Our DFT code, r²SCAN+rVV10 single point with Bader charges (76 atoms, 80 k-points): 28 s on 16 vCPUs (AMD EPYC)."]}}